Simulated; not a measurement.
{"formula": "ScCr2HfS6", "space_group": "R3", "property": "magnetic ground state among collinear orders", "method": {"name": "r²SCAN", "program": "dft", "known_error": "On metals of V to Ni other than oxides and halides in our tests, it told rightly whether a magnet has a net moment or is an antiferromagnet in 82 of 96, made strong magnets' net moments 14% too large on average, and gave moments to 13 of 22 that have no magnetic order. Its competing phases and elements may have used any of our builds. Put on one zero, their energies agreed within 0.13 meV per atom in nine of ten, but about one magnetic run in fifty ended in another state."}, "notes": ["The moments are spins alone, and a site's is that within a sphere whose radius is about 0.4 of its atom's shortest bond.", "A label such as Cr1 counts that element's sites, in the structure's order.", "The values with spin–orbit coupling rest on a further run, with no atom moved and the spins started along c. All the others leave it out.", "The polarisation is averaged over about 0.1 eV.", "Without a U, r²SCAN can turn an insulating sulfide or selenide with moments into a metal, as r²SCAN did GaV₄S₈ in our tests, though most such metals had no gap in HSE06 either.", "r²SCAN can give a metal moments that are too large, or that the real one lacks, and can choose the wrong order."], "caution": "Some of these results are doubtful; see the notes after them.", "structure": {"cell": {"a": 6.257, "c": 17.271}, "sites": [["Sc", "3a", 0, 0, 0], ["Cr", "3a", 0, 0, 0.187], ["Cr", "3a", 0, 0, 0.6882], ["Hf", "3a", 0, 0, 0.5018], ["S", "9b", 0.0246, 0.3475, 0.7636], ["S", "9b", 0.0309, 0.6858, 0.2628]], "relaxed_in": "r²SCAN", "starting_structure": "a calculated one from the Alexandria database"}, "values": {"magnetic_order": "ferromagnetic", "kind_of_order_is_decided_in_this_method": true, "net_moment_μB_per_formula_unit": 7.0, "magnetisation_T": 0.42, "site_moments_μB": {"Sc": 0.05, "Cr1": 3.09, "Cr2": 3.19, "Hf": 0.05, "S1": -0.04, "S2": -0.04}, "spin_polarisation_at_fermi_level_percent": 100, "whole_band_gap_of_the_insulating_spin_eV": 1.94, "with_spin_orbit": {"sizes_of_spin_moments_μB": {"Cr": 3.14}, "net_spin_moment_μB_per_formula_unit": 7.0}, "without_it_on_the_same_k_points": {"sizes_of_spin_moments_μB": {"Cr": 3.14}, "net_spin_moment_μB_per_formula_unit": 7.0}, "list_of_orders": [{"order": "parallel spins", "energy_meV_per_magnetic_atom": 0}, {"order": "spins opposed in 1/6 of the Cr1–Cr2 pairs at 4.61 Å and 1/6 at 4.63 Å", "energy_meV_per_magnetic_atom": 15.6}, {"order": "spins opposed in 1/3 of the Cr1–Cr2 pairs at 4.61 Å and 1/3 at 4.63 Å", "energy_meV_per_magnetic_atom": 22}, {"order": "spins opposed in all of the Cr1–Cr2 pairs at 4.61 Å and none at 4.63 Å", "energy_meV_per_magnetic_atom": 29}]}, "ground_state": {"method": "r²SCAN", "program": "dft", "energy_above_hull_meV_per_atom": 67}, "notes_on_the_results": {"notes": ["By their coarse meshes of k-points, the list's energies can be several meV off.", "This is the lowest state found from nine collinear starts. The list's distances and energies, per Cr, are from rougher runs with fewer k-points, on the structure relaxed from parallel spins. With the two compared states relaxed and with the full k-points, the best other state of short period (spins opposed in 1/3 of the pairs at 4.61 Å and 1/3 at 4.63 Å) lies 14.2 meV per Cr higher. An order that turns over less often, as with two layers up and two down, or unevenly, as with one spin in four, lies closer to parallel spins, at +9.7 meV per Cr with the full k-points, but isn't counted as the best other state. The list leaves out further states, from +46 up.", "The Cr ions lie on a symmetry axis and, by a rough count from the net moment, may have their d level partly filled, and no run started from a Jahn–Teller distortion that alternates from ion to ion. So r²SCAN could have missed a gap that needs such a distortion, or an order of the orbitals or charges.", "It is a half-metal, with its gap in the minority spin."]}}